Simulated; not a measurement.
{"formula": "Sr4CaAu5", "space_group": "P4/mmm", "property": "Mössbauer parameters", "of": {"nucleus": "197Au"}, "method": {"name": "r²SCAN", "program": "dft", "known_error": "Those of linear gold(I) were 11 to 38% too small, and those of square-planar gold(III) up to 1.9 mm/s off, most of all where the measured one is near zero."}, "notes": ["Spin–orbit coupling is left out, which can move the gradients at and beside Au. In our tests it moved some heavy elements' by next to nothing, and Bi's in Bi₂Se₃ by over half.", "The line was fitted to shifts from −1.47 to +2.45 mm/s, so one outside that range may be further off."], "caution": "Some of these results are doubtful; see the notes after them.", "structure": {"cell": {"a": 3.777, "c": 18.746}, "sites": [["Sr", "2g", 0, 0, 0.1935], ["Sr", "2g", 0, 0, 0.3979], ["Ca", "1a", 0, 0, 0], ["Au", "1d", 0.5, 0.5, 0.5], ["Au", "2h", 0.5, 0.5, 0.0864], ["Au", "2h", 0.5, 0.5, 0.2961]], "relaxed_in": "r²SCAN", "starting_structure": "a calculated one from the Alexandria database"}, "values": {"sites": {"Au1": {"isomer_shift_mm_per_s": null, "quadrupole_splitting_mm_per_s": -0.04, "Vzz_1e21_V_per_m2": -0.35, "asymmetry": 0, "Vzz_axis": "along c"}, "Au2": {"isomer_shift_mm_per_s": null, "quadrupole_splitting_mm_per_s": -0.38, "Vzz_1e21_V_per_m2": -3.56, "asymmetry": 0, "Vzz_axis": "along c (towards a neighbouring Au)"}, "Au3": {"isomer_shift_mm_per_s": null, "quadrupole_splitting_mm_per_s": 0.1, "Vzz_1e21_V_per_m2": 0.92, "asymmetry": 0, "Vzz_axis": "along c"}}}, "ground_state": {"method": "r²SCAN", "program": "dft", "energy_above_hull_meV_per_atom": 57, "magnetic_order": "none"}, "notes_on_the_results": {"notes": ["The parameters are for atoms at rest. Velocities are for the γ ray of 77.3 keV. The splitting has the sign of eQVzz, for the ground level's tabulated quadrupole moment Q of +547 mb (Stone, IAEA, INDC(NDS)-0833, 2021). A site's number counts its element's sites in the structure's order.", "At Au1 the isomer shift comes out as +6.96 mm/s.", "At Au2 the isomer shift comes out as +6.47 mm/s.", "At Au2, a coarser mesh of k-points changes the quadrupole splitting by 0.04 mm/s.", "At Au3 the isomer shift comes out as +7.00 mm/s.", "At Au3, a coarser mesh of k-points changes the quadrupole splitting by 0.01 mm/s.", "By Löwdin's projections in the DFT code, Au1's d orbitals hold 9.70 electrons, and dxy + dx²−y² − (dxz + dyz)/2 − dz² is 0.00, with z along the axis of Vzz; Au2's d orbitals hold 9.71 electrons, and dxy + dx²−y² − (dxz + dyz)/2 − dz² is 0.00, with z along the axis of Vzz; Au3's d orbitals hold 9.71 electrons, and dxy + dx²−y² − (dxz + dyz)/2 − dz² is 0.00, with z along the axis of Vzz. These counts move charge from anions to cations, so they compare only between sites with like neighbours, and to about 0.03 electron. A positive imbalance makes Vzz more positive, but uneven p orbitals, which aren't counted, often outweigh it.", "The isomer shift is against a source in Pt, from the density at the nucleus by a straight line that is fitted to the measured shifts of 12 sites. It misses those by nearly a fifth of their range, so the shift isn't given as a value."]}, "run_times": {"this_property": ["r²SCAN single point with electric field gradients (10 atoms, 1,452 k-points): 5.0 min on 4 vCPUs (Intel Xeon).", "r²SCAN single point with electric field gradients on a coarser k-mesh as a check (10 atoms, 864 k-points): 74 s on 4 vCPUs (Intel Xeon).", "r²SCAN single point (10 atoms, 324 k-points): 53 s on 4 vCPUs (Intel Xeon).", "Together these used 28 vCPU-minutes."]}}